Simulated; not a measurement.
{"conductor": "Al (fcc)", "boundary": "Σ29 (520)[001] symmetric tilt boundary", "disorientation_deg": 43.6, "series": ["The resistance of grain boundaries in Al (fcc): symmetric tilt about [001]", "The resistance of the Σ29 (520)[001] symmetric tilt boundary in cubic conductors"], "method": "Landauer transmission at zero bias between two semi-infinite perfect crystals, from plane-wave PAW DFT in our DFT code, in r²SCAN, PBEsol and LAK (the meta-GGA of Lebeda, Aschebrock and Kümmel), all on one structure. The junction's potential comes from a slab of 133 atoms, with about 15 Å or more of each crystal, k-points that span 38 Å or more, a Gaussian smearing of 0.1 eV and no search for lower electronic states. Each crystal's potential comes from a bulk run of its own. The plane waves fade out smoothly around 300 eV in r²SCAN, 300 eV in PBEsol and 570 eV in LAK. The conductance per area, G, is averaged over the electrons' energies at 300 K, with the atoms at rest, and is summed over 538 inequivalent k-points in r²SCAN, which the program refined. With G₁ and G₂ the perfect crystals' ballistic conductances, the specific resistance is 1/G − (1/G₁ + 1/G₂)/2, a formula that takes the arriving electrons' directions to be randomised. 1 fΩ m² is 10⁻¹⁵ Ω m². In r²SCAN, PBEsol and LAK we left out the program's second self-consistent run, at 300 K and on refined k-points.", "structure_found_by": "The clean boundary is flat, ordered and at 0 K. 777 trials on interatomic potentials, ranked by the learned potential PET-MAD, proposed its forms. r²SCAN relaxed the best in a periodic bicrystal, whose boundaries are about 14 Å apart, and this is the lowest that ended soundly, or the simplest that ties with it. It was then set between two perfect crystals at r²SCAN's lattice, which were held at the offset of that bicrystal's grains, and r²SCAN relaxed the 20 Å between them again, in a slab with about 7 Å or more of each.", "tests": "On 15 ordered grain boundaries in 11 conductors, 25 Å of each crystal in the slab changed the resistance by at most 0.5%. Relaxing a region about 10 Å thicker around each of those boundaries changed its resistance by at most 2%. As a second code, SIESTA with TBtrans repeated 200 of our smaller ordered boundaries in PBEsol, on the same structures and by the same formula. Of those, 95 had a guest, and 183 were drawn at random. It gave no result on 2 more. Our DFT code's whole resistance differed from SIESTA's by a median 1.3%, and by at most 20%.", "lab_check": "This method missed its lab check. As a share of what measured polycrystals show for each boundary crossed, which is itself uncertain by up to twofold, the median resistance of clean coincidence boundaries was about 90% in Al, 20% in Cu and 20% in Ni. Against less certain measurements it was about 50% in Au and 80% in Mo. Aluminium's coherent twin resisted 9 times as much as in its one measurement, in each of two programs. Earlier studies by this method missed too, as real boundaries in bulk metals resisted more than the calculated ones.", "results": {"r²SCAN": {"specific_resistance_fOhm_m2": 0.366, "conductance_per_fOhm_m2": 0.9382, "perfect_crystal's_ballistic_conductance_per_fOhm_m2": 1.43, "percent_of_channels_reflected": 34.3, "program's_estimate_of_the_k_sum's_error_in_the_conductance_percent": 0.8}, "PBEsol": {"specific_resistance_fOhm_m2": 0.332, "conductance_per_fOhm_m2": 1.006, "perfect_crystal's_ballistic_conductance_per_fOhm_m2": 1.51, "percent_of_channels_reflected": 33.4, "program's_estimate_of_the_k_sum's_error_in_the_conductance_percent": 0.8}, "LAK": {"specific_resistance_fOhm_m2": 0.376, "conductance_per_fOhm_m2": 0.9172, "perfect_crystal's_ballistic_conductance_per_fOhm_m2": 1.4, "percent_of_channels_reflected": 34.5, "program's_estimate_of_the_k_sum's_error_in_the_conductance_percent": 0.7}}, "range_across_methods_as_percent_of_their_mean": 12.5, "resistivity_that_one_such_boundary_across_a_line_every_10_nm_would_add_uOhm_cm": {"r²SCAN": 3.66, "PBEsol": 3.32, "LAK": 3.76}, "copper_calculated_likewise": {"boundary": "Σ29 (520)[001] symmetric tilt boundary", "specific_resistance_fOhm_m2": {"r²SCAN": 0.147, "PBEsol": 0.147, "LAK": 0.151}, "this_boundary's_over_that": {"r²SCAN": 2.5, "PBEsol": 2.3, "LAK": 2.5}}, "the_boundary": {"about": "In r²SCAN, for the clean boundary in the periodic bicrystal. A bond joins atoms within 3.41 Å. An atom is disturbed if its neighbours lie, as a root mean square, over a tenth of the shortest bond from their places in either grain.", "lattice_constants_A": [3.995, 3.995, 3.995], "energy_J_m2": 0.687, "excess_volume_A3_per_A2": 0.5, "repeat's_area_A2": 43.0, "the_boundary's_plane_is": "a mirror", "disturbed_atoms_per_nm2": 25.6, "net_bonds_missing_per_nm2": 14.0, "shortest_distances_A": {"bicrystal": {"Al–Al": 2.51}, "bulk": {"Al–Al": 2.82}}}, "its_electrons": {"method": "r²SCAN", "percent_reflected_at_0.15_eV_below_the_Fermi_level_at_it_and_0.15_eV_above": [34, 34, 34]}, "structure": {"repeat_in_the_plane_A": [[3.9947, 0.0, 0.0], [1.9973, 10.7559, 0.0]], "lower_crystal": {"fills_the_heights_below_A": 4.146, "vectors_A": [[-3.9947, 0.0, 0.0], [-1.9973, -10.7559, 0.0], [1.9973, 4.4507, 0.3709]], "atoms_A": [["Al", 2.996, 8.531, 6.928]]}, "atoms_between_A": [["Al", 2.996, 9.634, 4.336], ["Al", 2.996, 3.326, 4.711], ["Al", 4.993, 7.776, 5.081], ["Al", 0.999, 1.472, 5.441], ["Al", 2.996, 5.913, 5.823], ["Al", 4.993, 10.376, 6.179], ["Al", 0.999, 4.061, 6.565], ["Al", 2.996, 8.508, 6.92], ["Al", 2.996, 2.212, 7.309], ["Al", 4.993, 6.647, 7.678], ["Al", 0.999, 0.363, 8.025], ["Al", 2.996, 4.785, 8.438], ["Al", 4.993, 9.256, 8.759], ["Al", 0.999, 2.947, 9.18], ["Al", 2.996, 7.375, 9.523], ["Al", 2.996, 1.124, 9.92], ["Al", 4.993, 5.527, 10.295], ["Al", 2.996, 10.033, 10.556], ["Al", 2.996, 3.682, 11.122], ["Al", 4.993, 8.106, 11.34], ["Al", 0.999, 1.887, 11.833], ["Al", 2.996, 6.244, 12.215], ["Al", 2.996, 0.011, 12.46], ["Al", 0.999, 4.425, 12.917], ["Al", 2.996, 8.842, 12.974], ["Al", 2.996, 2.671, 14.227], ["Al", 4.993, 7.042, 14.227], ["Al", 0.999, 0.608, 14.227], ["Al", 2.996, 8.842, 15.48], ["Al", 0.999, 4.425, 15.538], ["Al", 2.996, 0.011, 15.994], ["Al", 2.996, 6.244, 16.239], ["Al", 0.999, 1.887, 16.621], ["Al", 4.993, 8.106, 17.114], ["Al", 2.996, 3.682, 17.332], ["Al", 2.996, 10.033, 17.898], ["Al", 4.993, 5.527, 18.159], ["Al", 2.996, 1.124, 18.534], ["Al", 2.996, 7.375, 18.932], ["Al", 0.999, 2.947, 19.274], ["Al", 4.993, 9.256, 19.696], ["Al", 2.996, 4.785, 20.017], ["Al", 0.999, 0.363, 20.43], ["Al", 4.993, 6.647, 20.776], ["Al", 2.996, 2.212, 21.145], ["Al", 2.996, 8.508, 21.534], ["Al", 0.999, 4.061, 21.89], ["Al", 4.993, 10.376, 22.276], ["Al", 2.996, 5.913, 22.631], ["Al", 0.999, 1.472, 23.013], ["Al", 4.993, 7.776, 23.374], ["Al", 2.996, 3.326, 23.743], ["Al", 2.996, 9.634, 24.118]], "upper_crystal": {"fills_the_heights_above_A": 24.308, "vectors_A": [[3.9947, 0.0, 0.0], [1.9973, 10.7559, 0.0], [-1.9973, -4.4507, 0.3709]], "atoms_A": [["Al", 2.996, 2.225, 21.155]]}}, "run_times": ["r²SCAN relaxation between two leads, in our DFT code (91 atoms): 33 s on 32 vCPUs (Intel Xeon).", "r²SCAN transmission in our DFT code (133 atoms): 55 s on one H100.", "PBEsol transmission in our DFT code (133 atoms): 41 s on one H100.", "LAK transmission in our DFT code (133 atoms): 81 s on one H100."]}